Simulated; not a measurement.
{"formula": "Ba3Sc2O5Te", "space_group": "P4/mmm", "property": "quasiparticle band gap", "method": {"name": "G₀W₀ from r²SCAN, without phonons or spin–orbit coupling, but for the values that name the coupling", "program": "dft", "known_error": "In our tests on 25 oxides such as SnO₂, CaO and LaAlO₃, G₀W₀ from r²SCAN missed 12 measured band gaps by 0.4 eV on average, either way, and lay 0.3 above 13 edges of absorption."}, "notes": ["For the gap with spin–orbit coupling, each band edge is moved as the coupling moves it in r²SCAN.", "Excitons absorb light below this gap: by some tens of meV in a covalent semiconductor, by up to several tenths of an eV in an oxide, and by 1 to 4 eV where molecular ions or separate groups, such as NO₂⁻ or VO₄³⁻, hold them.", "The DFT code gives the quasiparticle levels, and our own scripts extrapolate them in plane waves and k-points and interpolate them onto a denser mesh of k-points."], "values": {"band_gap_eV": 3.46, "gap_type": "direct, or nearly so", "valence_top_at": "Γ", "conduction_bottom_at": "Γ", "least_direct_gap_eV": 3.46, "numerical_error_eV": 0.06, "quasiparticle_weight_at_valence_top": 0.8, "quasiparticle_weight_at_conduction_bottom": 0.82, "gap_between_the_same_states_in_r²SCAN_eV": 2.27, "gap_between_the_same_states_with_bare_exchange_eV": 8.4, "band_gap_with_spin_orbit_eV": 3.2, "least_direct_gap_with_spin_orbit_eV": 3.2}, "structure": {"cell": {"a": 4.211, "c": 11.828}, "sites": [["Ba", "1a", 0, 0, 0], ["Ba", "2g", 0, 0, 0.3321], ["Sc", "2h", 0.5, 0.5, 0.1663], ["O", "1c", 0.5, 0.5, 0], ["O", "4i", 0, 0.5, 0.1886], ["Te", "1d", 0.5, 0.5, 0.5]], "relaxed_in": "r²SCAN", "starting_structure": "a calculated one, made by putting other elements into a structure from the Materials Project or the Crystallography Open Database and relaxing it with the learned potential PET-OMat"}, "ground_state": {"method": "r²SCAN", "program": "dft", "energy_above_hull_meV_per_atom": 0, "band_gap_eV": 2.27, "band_gap_with_spin_orbit_eV": 2.01, "magnetic_order": "none"}, "notes_on_the_results": {"notes": ["Other k-points, in another valley or along a flat band, lie so near an edge in energy that whether the gap is direct is too close to tell. Taken at face value, the valence band is 0.01 eV lower at Z than at Γ, and the conduction band is 0.11 eV higher at M than at Γ.", "On 36 k-points, with the screening and the empty bands cut off at 100 eV, G₀W₀'s gap is an unconverged 3.32 eV. Extrapolating the mesh, from 16 and 36 points, changes that by +0.01 eV. Extrapolating the basis, by runs with harder PAW files and cutoffs of up to 260 eV on a coarser mesh, and by a remainder that is fitted to higher cutoffs in small cells, changes it by +0.13 eV. The numerical error is about ±0.06 eV, mostly from the basis."]}, "run_times": {"this_property": ["G₀W₀@r²SCAN quasiparticle energies with their ground state, 5 runs (11 atoms): from 14 s (4 k-points, 525 bands, 100 eV screening cutoff) to 55 s (36 k-points, 525 bands, 100 eV screening cutoff) on 4 vCPUs (AMD EPYC), summing to 2.9 min.", "G₀W₀@r²SCAN quasiparticle energies with their ground state (11 atoms, 4 k-points, 2,046 bands, 260 eV screening cutoff): 58 s on 16 vCPUs (AMD EPYC).", "r²SCAN single point with band energies (11 atoms, 50 k-points, bands at 7 k-points): 7 s on 4 vCPUs (Intel Xeon 6975P-C).", "r²SCAN+SOC single point with band energies (11 atoms, 50 k-points, with a search for the band edges over many further k-points): 9 s on 16 vCPUs (AMD EPYC).", "Together these used 30 vCPU-minutes."]}}